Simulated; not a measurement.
{"formula": "FeCoGaSi", "space_group": "F-43m", "property": "plasma frequency and Fermi velocity", "method": {"name": "r²SCAN", "program": "The DFT code and BoltzTraP2 26.3.1", "known_error": "In our tests on 28 metals, its plasma frequencies missed the measured ones by 13% in the median and were mostly too high, most of all in the magnets Fe and FeSn, at 1.7 and 2.6 times the measured."}, "notes": ["BoltzTraP2 interpolated the bands from 540 irreducible k-points. The sums over the Fermi surface are at 300 K, without spin–orbit coupling, averaged over magnetic domains. The plasma frequency is Drude's, unscreened. All electrons are taken to have one mean free path λ, which isn't calculated. Correlations that make electrons heavier are left out.", "These are the figures of the magnetic order that is given, and can change much with that order.", "The remaining notes are on the crystal's structure and ground state.", "r²SCAN puts the magnetic metals Cr, Fe and Co too low in energy beside many of their compounds, so one that has been made can seem unstable, most of all where that element is among its competing phases.", "r²SCAN can give a metal moments that are too large, or that the real one lacks, and can choose the wrong order."], "caution": "The crystal's structure or ground state is in some doubt; see the notes after the results.", "structure": {"cell": {"a": 5.605}, "sites": [["Fe", "4a", 0, 0, 0], ["Co", "4b", 0.5, 0.5, 0.5], ["Ga", "4c", 0.25, 0.25, 0.25], ["Si", "4d", 0.75, 0.75, 0.75]], "relaxed_in": "r²SCAN", "starting_structure": "a calculated one from the Alexandria database"}, "values": {"plasma_frequency_eV": 3.78, "rms_fermi_velocity_1e5_m_per_s": 5.41, "resistivity_times_mean_free_path_1e-16_ohm_m2": 20.4}, "ground_state": {"method": "r²SCAN", "program": "dft", "energy_above_hull_meV_per_atom": 139, "magnetic_order": "antiferromagnetic"}, "notes_on_the_results": {"notes": ["On their own k-mesh, these sums have 0.21 states per eV and atom at the Fermi level.", "The remaining notes are on the crystal's structure and ground state.", "In its magnetic order, a distortion strains the crystal by up to 1.6%, which is averaged out in the structure that is given."]}, "run_times": {"this_property": ["r²SCAN single point with band energies, 5 runs (8 atoms, 972 k-points, spin-polarised): from 15 s (bands at 90 k-points) to 41 s (bands at 320 k-points) on 16 vCPUs (Intel Xeon), summing to 2.2 min.", "BoltzTraP2, band interpolation and Boltzmann transport, 3 runs (8 atoms, 12 bands): from 8 s (90 irreducible k-points) to 9 s (540 irreducible k-points) on 4 vCPUs (AMD EPYC), summing to 25 s.", "Together these used 38 vCPU-minutes."]}}